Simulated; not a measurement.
{"subject": "Diffusion of one W adatom on one layer of pseudomorphic Ru on Mo(110)", "series": ["Adatoms on one layer of pseudomorphic Ru on Mo(110), in which the adatom changes", "W adatoms on Mo(110), with a pseudomorphic cap beneath them, in which the cap changes"], "substrate": "The cell has Mo₄₈Ru₁₆ and one adatom, in 10.89 × 10.89 Å at 109°, and is 22.2 Å high. It was cut from the bcc crystal (a = 3.143 Å in r²SCAN+rVV10), with close-packed rows along x, and its lowest 32 atoms are held. The added element's arrangement is a chosen model, begun on the sites that continue the metal's own stacking, and wasn't compared with others, such as mixed, clustered or misfitted ones. The clean slab was relaxed in each semilocal method, also from one random shake, which found nothing lower by over 0.02 eV. No other reconstruction was tried, whatever the real face does.", "method": {"r²SCAN+rVV10": "Plane-wave PAW in the DFT code, with a cutoff of 450 eV (the middle of a smooth one), 3 × 3 k-points centred on Γ, Gaussian smearing of 0.15 eV extrapolated to zero, and a dipole correction. Sites and saddles were run without spin, unless a test of each found a lower magnetic state. Each site and saddle is converged to 0.03 eV/Å on DFT's own forces, and each saddle's DFT curvature along its path is negative or nearly zero, unless a doubt says otherwise. Forces had an SCF tolerance of 1e-6 eV an atom, which is looser than the default. Each energy had the default, and the program's search for lower electronic states.", "PBEsol": "Converged in the same way at its own lattice constant (-0.4%), with a cutoff of 420 eV. Its points began at r²SCAN+rVV10's, and it had no search of its own for other sites or paths.", "RPBE": "Converged in the same way at its own lattice constant (+1.0%), with a cutoff of 420 eV. Its points began at r²SCAN+rVV10's, and it had no search of its own for other sites or paths.", "search": "The learned potential PET-MAD-S v1.6.0 and then PET-OMAD-S v1.0.0, corrected to this case's 217 r²SCAN+rVV10 points, proposed the structures. From 13 unlike places it found 9 sites and traced 57 paths between sites, and 10 exchanges with one surface atom, of which DFT followed the lowest if it came within about 0.6 eV of the hops. Every energy here is DFT's, but which sites a saddle joins, and the stability of each point in other directions, rest on that corrected potential.", "left_out": "The energies have no zero-point or thermal part, and no spin–orbit coupling. The cell is neutral, and the surface has no defects but those named."}, "known_errors": ["No measurement on a strained, capped, alloyed or partly covered metal was compared. Against 87 measured barriers on flat faces, mostly of metals, r²SCAN+rVV10's median error is 26% (0.08 eV), more often too high than too low, which misses our mark of 20%. Between cases that share an adatom or a substrate and differ by over 0.1 eV, it has the right order in 169 of 186 pairs, with a mean error of 47% of the mean difference. The measurements have errors too, and those of different laboratories sometimes differ severalfold. On the 67 that all three have, the median errors are 25% in r²SCAN+rVV10, 26% in PBEsol and 19% in RPBE.", "Against 26 measured adsorption energies of metal atoms, nearly all on metals, r²SCAN+rVV10's median error is 26% (0.53 eV; always guessing the measured median gives 15%), and it binds too strongly in 21. That misses our mark of 10%.", "A harder search from other starts, begun on another potential, was made for 24 random cases of this sort. It changed none of 31 barriers by over 0.03 eV, and 2 more had a value in only one of the searches. Rearranged structures are only met by chance, and it met one over 0.1 eV below the usual search's lowest in 1 of those cases. In one its lowest site was 1.6 eV (20%) higher.", "In 15 random cases on flat metals, two more layers with a finer k-mesh and more vacuum changed barriers by a mean of 0.01 eV (2% of their mean size) and at most 0.03 eV, and adsorption energies by a mean of 0.04 eV (1% or less of their mean size) and at most 0.14 eV. In 1 case the larger cell gave no barrier. In one more the two cells' lowest sites were unlike structures, 2.8 eV apart.", "In 11 random cases on flat metals, a wider cell changed barriers by a mean of 0.01 eV (3% of their mean size) and at most 0.07 eV, and adsorption energies by a mean of 0.04 eV (1% of their mean size) and at most 0.11 eV. In one more the two cells' lowest sites were unlike structures, 1.1 eV apart."], "meanings": "An adsorption energy is from the clean slab and the free atom, and is negative where the atom binds. A barrier for hopping is the highest saddle on the lowest route that was found from the adatom's lowest site to a copy of it, less that site's energy. A structure counts as rearranged, and not as a site, if an atom of the slab has left its place, or if the adatom lies over 2 Å below where it would touch the slab from above (by covalent radii). In an exchange the adatom takes a surface atom's place, and that atom becomes the adatom. Its barrier also counts from the lowest site.", "doubts": ["Some of these results are doubtful; see the notes after them."], "energies_eV": {"barrier for hopping, in the easiest direction": {"r²SCAN+rVV10": 0.695, "PBEsol": 0.709, "RPBE": 0.687}, "barrier for exchange with a surface atom": {"r²SCAN+rVV10": 0.387, "PBEsol": 0.5, "RPBE": 0.43}, "adsorption energy": {"r²SCAN+rVV10": -6.965, "PBEsol": -7.881, "RPBE": -6.371}, "adsorption energy in the rearranged structure": {"r²SCAN+rVV10": -6.968}}, "agreement_between_methods": ["The barrier for hopping spans 0.022 eV among these 3 methods, or 3% of their mean size.", "The adsorption energy spans 1.510 eV among these 3 methods, or 21% of their mean size.", "Of the easiest hop and exchange, exchange is lower in r²SCAN+rVV10, PBEsol and RPBE.", "They agree on the sign of each energy that more than one of them gives."], "rates_per_second": {"about": "At 25, 100, 250 and 400 °C, for crossing one copy of that saddle from the site that its barrier counts from, by transition-state theory with no tunnelling or recrossing. The prefactors haven't been checked against measurements, and an error of 0.1 eV in a barrier changes a rate 49-fold at 25 °C and 5.6-fold at 400 °C.", "hopping, in the easiest direction": {"prefactor": "6.2e12, 7.8e12, 1.1e13, 1.4e13 (assumed to be kT/h, so these rates may be tenfold off or more)", "r²SCAN+rVV10": "1.1e1, 3.2e3, 2.2e6, 8.8e7", "PBEsol": "6.4e0, 2.1e3, 1.6e6, 6.9e7", "RPBE": "1.5e1, 4.1e3, 2.6e6, 1.0e8", "fastest_over_slowest": "2.4, 2, 1.6, 1.5"}, "exchange with a surface atom": {"prefactor": "6.2e12, 7.8e12, 1.1e13, 1.4e13 (assumed to be kT/h, so these rates may be tenfold off or more)", "r²SCAN+rVV10": "1.8e6, 4.6e7, 2.0e9, 1.8e10", "PBEsol": "2.2e4, 1.4e6, 1.7e8, 2.5e9", "RPBE": "3.3e5, 1.2e7, 7.9e8, 8.5e9", "fastest_over_slowest": "81, 34, 12, 7"}}, "routes_in_r²SCAN+rVV10": {"barrier for hopping, in the easiest direction": "Routes of this height span the whole plane. On the corrected potential one of them has 6 moves, of 1.3, 1.4, 0.6, 2.4, 0.4 and 0.3 Å, and advances by (-1.8, 5.1) Å.", "barrier for exchange with a surface atom": "On the corrected potential the Ru atom that is pushed out ends 3.0 Å from where the adatom was, along [001]."}, "sites_and_saddles_in_r²SCAN+rVV10": {"lowest site": {"nearest_neighbours_A": "1 Ru at 2.38, 1 Ru at 2.39, 1 Ru at 2.41, 1 Ru at 2.52", "height_over_the_clean_slab's_outermost_atom_A": 1.35, "most_displaced_atom_of_the_slab": "Ru, by 0.84 Å", "adatom's_Bader_charge_e": 0.45, "adatom's_Hirshfeld_moment_muB": 0.0, "change_in_the_work_function_eV": -0.23, "atoms_around_the_adatom_A": "W 0.00 0.00 0.00; Ru 1.81 -0.98 -1.21; Ru 0.76 1.91 -1.21; Ru -1.02 -1.75 -1.30; Ru -1.98 0.88 -1.29; Mo 0.33 -0.39 -3.27; Ru 3.42 1.25 -1.35; Mo -0.59 2.18 -3.32; Ru -3.66 -1.32 -1.36; Mo -2.35 -0.50 -3.37"}, "saddle of the hop": {"energy_over_the_lowest_site_eV": 0.695, "nearest_neighbours_A": "1 Ru at 2.36, 2 Ru at 2.38, 1 Ru at 2.69", "height_over_the_clean_slab's_outermost_atom_A": 1.09, "most_displaced_atom_of_the_slab": "Ru, by 1.08 Å, with its neighbours 1 W at 2.36, 1 Ru at 2.41, 1 Mo at 2.50, 1 Ru at 2.60, 1 Mo at 2.65 Å", "adatom's_Bader_charge_e": 0.46, "adatom's_Hirshfeld_moment_muB": 0.0, "change_in_the_work_function_eV": -0.02, "adatom's_rough_share_of_the_motion_along_the_path": 0.21, "atoms_around_the_adatom_A": "W 0.00 0.00 0.00; Ru -0.01 -2.12 -1.04; Ru -1.64 1.36 -1.06; Ru 1.23 1.79 -0.97; Ru 2.30 -0.93 -1.04; Mo 0.61 -0.10 -2.95; Ru -2.92 -1.18 -1.13; Mo -2.06 -0.22 -3.12; Mo -0.28 2.43 -3.07"}, "saddle of the exchange": {"energy_over_the_lowest_site_eV": 0.387, "nearest_neighbours_A": "1 Ru at 2.33, 1 Ru at 2.39, 1 Ru at 2.51, 1 Mo at 2.63, 1 Mo at 2.70, 1 Ru at 2.76", "height_over_the_clean_slab's_outermost_atom_A": 0.24, "most_displaced_atom_of_the_slab": "Ru, by 1.34 Å, with its neighbours 1 W at 2.33, 1 Ru at 2.39, 1 Ru at 2.49, 1 Ru at 2.62 Å", "adatom's_Bader_charge_e": 0.48, "adatom's_Hirshfeld_moment_muB": 0.01, "cell's_moment_muB": 0.59, "change_in_the_work_function_eV": 0.18, "adatom's_rough_share_of_the_motion_along_the_path": 0.2, "atoms_around_the_adatom_A": "W 0.00 0.00 0.00; Ru -0.81 -2.10 0.63; Ru -1.01 2.17 0.00; Ru 1.99 1.51 -0.18; Mo -1.41 -0.52 -2.16; Mo 1.34 -0.35 -2.32; Ru 2.42 -1.30 -0.22; Mo 0.41 2.19 -2.17; Ru -3.22 0.81 -0.31; Ru -3.15 -1.79 -0.18; Ru 0.92 -3.56 -0.14; Mo -0.51 -3.05 -2.19; Mo -2.29 2.13 -2.25; Ru 0.96 4.02 -0.21"}, "end of the exchange": {"energy_over_the_lowest_site_eV": -0.004, "nearest_neighbours_A": "1 Ru at 2.35, 1 Ru at 2.50, 1 Mo at 2.55, 1 Ru at 2.68, 1 Mo at 2.72, 1 Ru at 2.78", "height_over_the_clean_slab's_outermost_atom_A": 0.21, "most_displaced_atom_of_the_slab": "Ru, by 1.96 Å, with its neighbours 1 W at 2.35, 1 Ru at 2.46, 1 Ru at 2.54, 1 Ru at 2.60 Å", "place": "in the place of the atom that it pushed out", "adatom's_Bader_charge_e": 0.56, "adatom's_Hirshfeld_moment_muB": -0.04, "cell's_moment_muB": 0.55, "change_in_the_work_function_eV": -0.05, "atoms_around_the_adatom_A": "W 0.00 0.00 0.00; Ru -0.75 -1.87 1.22; Ru -0.81 2.37 -0.07; Mo -1.32 0.15 -2.17; Ru 2.56 -0.76 -0.21; Mo 1.43 0.26 -2.30; Ru 1.96 1.95 -0.24; Ru -2.85 -1.16 -0.13; Ru 0.99 -2.99 -0.10; Mo -0.44 -2.40 -2.14; Mo 0.51 2.80 -2.20; Ru -3.30 1.44 -0.27; Mo 2.29 -2.33 -2.24; Ru -1.78 -3.72 -0.19; Mo -2.20 2.75 -2.19"}, "other site 1": {"energy_over_the_lowest_site_eV": 0.0, "place": "1.3 Å from a short bridge", "nearest_neighbours_A": "1 Ru at 2.38, 1 Ru at 2.39, 1 Ru at 2.41, 1 Ru at 2.52", "height_over_the_clean_slab's_outermost_atom_A": 1.35, "most_displaced_atom_of_the_slab": "Ru, by 0.55 Å", "adatom's_Bader_charge_e": 0.45, "adatom's_Hirshfeld_moment_muB": 0.0, "change_in_the_work_function_eV": -0.23, "atoms_around_the_adatom_A": "W 0.00 0.00 0.00; Ru 1.52 -1.38 -1.21; Ru -1.54 -1.36 -1.21; Ru 1.31 1.55 -1.30; Ru -1.49 1.57 -1.29; Mo 0.47 -0.18 -3.27; Ru -0.04 -3.65 -1.36; Mo -2.25 -0.18 -3.32; Ru 0.02 3.88 -1.36; Mo -0.31 2.38 -3.38"}, "other site 2": {"energy_over_the_lowest_site_eV": 0.0, "place": "a long bridge (the lattice's own site)", "nearest_neighbours_A": "1 Ru at 2.38, 1 Ru at 2.39, 1 Ru at 2.41, 1 Ru at 2.51", "height_over_the_clean_slab's_outermost_atom_A": 1.35, "most_displaced_atom_of_the_slab": "Ru, by 0.66 Å", "adatom's_Bader_charge_e": 0.45, "adatom's_Hirshfeld_moment_muB": 0.0, "change_in_the_work_function_eV": -0.23, "atoms_around_the_adatom_A": "W 0.00 0.00 0.00; Ru 1.52 -1.37 -1.21; Ru -1.55 -1.36 -1.21; Ru 1.32 1.55 -1.30; Ru -1.48 1.57 -1.29; Mo 0.47 -0.18 -3.27; Ru -0.04 -3.64 -1.35; Mo -2.24 -0.17 -3.32; Ru 0.02 3.89 -1.36; Mo -0.31 2.38 -3.37"}, "other site 3": {"energy_over_the_lowest_site_eV": 0.001, "nearest_neighbours_A": "1 Ru at 2.38, 1 Ru at 2.39, 1 Ru at 2.41, 1 Ru at 2.51", "height_over_the_clean_slab's_outermost_atom_A": 1.36, "most_displaced_atom_of_the_slab": "Ru, by 0.90 Å, with its neighbours 1 W at 2.39, 1 Mo at 2.52, 1 Ru at 2.58, 1 Mo at 2.61, 1 Ru at 2.71 Å", "adatom's_Bader_charge_e": 0.45, "adatom's_Hirshfeld_moment_muB": 0.0, "change_in_the_work_function_eV": -0.24, "atoms_around_the_adatom_A": "W 0.00 0.00 0.00; Ru 1.51 -1.39 -1.21; Ru -1.53 -1.37 -1.22; Ru 1.32 1.54 -1.31; Ru -1.48 1.55 -1.31; Mo 0.47 -0.19 -3.28; Ru -0.04 -3.68 -1.37; Mo -2.25 -0.19 -3.33; Ru 0.03 3.88 -1.37; Mo -0.31 2.37 -3.38"}}, "clean_surface": {"work_function_eV": {"r²SCAN+rVV10": 4.5, "PBEsol": 4.57, "RPBE": 4.26}, "top_layer's_d_band_centre_from_the_Fermi_level_eV": {"r²SCAN+rVV10": {"Ru": -1.28}}}, "free_atom": {"moment_muB": {"r²SCAN+rVV10": 6.0, "PBEsol": 6.0, "RPBE": 6.0}, "note": "Each is that method's lowest state, while the real atom has 4 unpaired electrons (by ASE's table)."}, "notes_on_the_results": {"doubts": ["At the lowest site an atom far from the adatom has moved by 0.4 Å, so its energy probably depends on the cell's size."]}, "run_times": ["r²SCAN+rVV10 relaxation of a bulk metal in the DFT code (1 atoms): 9 s on 8 vCPUs (AMD EPYC).", "r²SCAN+rVV10 relaxation of a clean slab (64 atoms): 2,181 s on 16 vCPUs (AMD EPYC).", "search for sites and paths on the learned potential PET-MAD-S v1.6.0 (65 atoms): 3,415 s on 8 vCPUs (AMD EPYC).", "r²SCAN+rVV10 single points that steer the search in the DFT code, 24 runs (65 atoms): 28 to 789 s each on 16 vCPUs (AMD EPYC, AMD EPYC 9755, Intel Xeon, Intel Xeon 6975P-C).", "search for sites and paths on the learned potential PET-OMAD-S v1.0.0, corrected to the DFT points so far, 13 runs (65 atoms): 846 to 1,962 s each on 16 vCPUs (AMD EPYC, Intel Xeon).", "r²SCAN+rVV10 points that settle a minimum, and its search for lower states, in the DFT code, 11 runs (65 atoms): 574 to 3,525 s each on 16 vCPUs (AMD EPYC, Intel Xeon).", "r²SCAN+rVV10 points that settle a saddle, and its search for lower states, in the DFT code, 7 runs (65 atoms): 765 to 5,423 s each on 16 vCPUs (AMD EPYC, Intel Xeon).", "r²SCAN+rVV10 single point of a clean slab, with the search for lower states, in the DFT code (64 atoms): 449 s on 16 vCPUs (AMD EPYC).", "r²SCAN+rVV10 states of a free atom in the DFT code (1 atoms): 31 s on 8 vCPUs (AMD EPYC).", "PBEsol relaxation of a bulk metal in the DFT code (1 atoms): 7 s on 8 vCPUs (AMD EPYC).", "PBEsol relaxation of a clean slab, 2 runs (64 atoms): 27 to 197 s each on 16 vCPUs (AMD EPYC).", "PBEsol single point of a clean slab, with the search for lower states, in the DFT code (64 atoms): 321 s on 16 vCPUs (AMD EPYC).", "PBEsol states of a free atom in the DFT code (1 atoms): 13 s on 8 vCPUs (AMD EPYC).", "PBEsol points that settle a saddle, and its search for lower states, in the DFT code, 3 runs (65 atoms): 271 to 348 s each on 16 vCPUs (AMD EPYC).", "PBEsol points that settle a minimum, and its search for lower states, in the DFT code, 3 runs (65 atoms): 224 to 292 s each on 16 vCPUs (AMD EPYC, Intel Xeon).", "RPBE relaxation of a bulk metal in the DFT code (1 atoms): 7 s on 8 vCPUs (AMD EPYC).", "RPBE relaxation of a clean slab, 2 runs (64 atoms): 29 to 216 s each on 16 vCPUs (AMD EPYC).", "RPBE single point of a clean slab, with the search for lower states, in the DFT code (64 atoms): 323 s on 16 vCPUs (AMD EPYC).", "RPBE states of a free atom in the DFT code (1 atoms): 13 s on 8 vCPUs (AMD EPYC).", "RPBE points that settle a saddle, and its search for lower states, in the DFT code, 3 runs (65 atoms): 301 to 1,245 s each on 16 vCPUs (AMD EPYC, Intel Xeon).", "RPBE points that settle a minimum, and its search for lower states, in the DFT code, 3 runs (65 atoms): 376 to 687 s each on 16 vCPUs (Intel Xeon).", "r²SCAN+rVV10 single points that steer the search in the DFT code, 3 runs (65 atoms): 15 to 19 s each on one H100.", "r²SCAN+rVV10 points that settle a saddle, and its search for lower states, in the DFT code, 8 runs (65 atoms): 41 to 143 s each on one H100.", "r²SCAN+rVV10 points that settle a minimum, and its search for lower states, in the DFT code (65 atoms): 76 s on one H100.", "PBEsol points that settle a saddle, and its search for lower states, in the DFT code, 2 runs (65 atoms): 33 to 39 s each on one H100.", "RPBE points that settle a saddle, and its search for lower states, in the DFT code, 2 runs (65 atoms): 33 to 56 s each on one H100."]}